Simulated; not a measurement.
{"material": "perovskite SrHfO₃ with 2 Nd for Sr and 1 Sr vacancy in 8 formula units, in the lowest arrangement found, stress-free", "wanted": "its permittivity, soft modes and gap, as a capacitor's dielectric", "series": ["perovskite SrMO₃ with 2 Nd for Sr and 1 Sr vacancy in 8 formula units, in the lowest arrangement found, stress-free: M changes", "perovskite SrHfO₃ with 2 M for Sr and 1 Sr vacancy in 8 formula units, in the lowest arrangement found, stress-free: M changes", "perovskite AHfO₃ with 2 Nd for A and 1 A vacancy in 8 formula units, in the lowest arrangement found, stress-free: A changes"], "method": "Plane-wave PAW DFT in VASP 6.6.1 (a patched build, r10), at 0 K and without spin, in a neutral periodic cell, Sr₅Nd₂Hf₈O₂₄. It has a cutoff of 600 eV, mostly the GW potentials, a correction for Pulay stress, and 8 k-points, moved a quarter of a step off Γ. The 4f shell of Nd is held in the core. The learned potential PET-MAD relaxed all 6 distinct arrangements of the added and missing atoms. It then searched for distortions from 190 shaken starts, and PBEsol relaxed its lowest 5 minima and went on from the lowest. The arrangements had two searches, of which the second and longer favoured symmetric ones, and replaced the first only if PBEsol put it 3 meV per formula unit lower. As the cell repeats, its added Nd atoms form endless rows of sites under 4 Å apart. Each functional relaxed the atoms and the lattice itself, and went on downhill wherever a vibration at Γ was unstable, alone or with a strain, whose stiffness was taken from the learned potential. So only distortions with this cell's period were tried. Force constants are by central differences: along all 114 directions in PBEsol, and along the soft and polar ones (19 in r²SCAN+rVV10 and 19 in the LDA) in the others, with PBEsol's between the rest. Optical permittivities and Born charges are by perturbation theory, which VASP doesn't have for meta-GGAs. So each permittivity that is labelled r²SCAN+rVV10 has that functional's structure and forces, but PBEsol's optical part and Born charges on that structure. For fields of 1 MV/cm, the atoms are relaxed at fixed strain under the field's forces on their zero-field Born charges, with the symmetry that the field leaves. Gaps are on a finer mesh through Γ. A hybrid's is for the r²SCAN+rVV10 structure, as PBEsol's gap there plus the hybrid's change from it on a coarse mesh. The dielectric-dependent hybrid is PBE0 with its share of exact exchange set to 1 over PBEsol's mean optical permittivity there.", "definitions": "Permittivities are relative and at fixed strain, for one domain with classical ions at 0 K, and have no part from moving walls, hopping defects or carriers. a, b and c are the conventional axes of the ideal perovskite structure, as this cell deforms them. Where it shears them, values along a, b and c are along the three perpendicular directions that lie nearest to them. A mean is a third of the trace. A numerical range is for every force constant being 0.1 eV/Å² stiffer or softer, and a permittivity is given as over a value where a direction that carries a dipole is too flat to resolve. The permittivity between two fields is the change in electric displacement over the change in field, each applied to the relaxed cell. An axis's soft mode is the lowest transverse vibration that gives at least a tenth of the ions' permittivity along it, or else the one that gives most. Where several give about a tenth, a slight change in the forces can change which that is. A negative frequency is an imaginary one. A polar distortion is one that allows a polarisation which the ions on their ideal sites wouldn't, and may be only a dopant's off-centring. Shifts are from the nearest ideal sites, less the anions' mean shift. Their polarisation has no part from the electrons, and includes that of the atoms that move around a dopant or vacancy, which isn't ferroelectricity. Space groups hold within 0.012 Å, and coordinations are Hoppe's effective ones. A cell's framework is the bonds of the cations on Hf's sites, up to 1.3 times each one's mean length. The cell counts as its phase while it keeps most of the ideal framework's bonds, gains few others, and keeps roughly its shape, so it may be tilted, distorted, or rebuilt around a dopant.", "known_errors": ["Against measurements, where the first method is judged by marks that were set beforehand. In these checks alone, a cell with any polar distortion counts as having a 1/ε of 0, since none of the measured crystals is ferroelectric.", "1/ε of zirconates, hafnates, scandates and like perovskites at room temperature, in r²SCAN+rVV10, PBEsol and the LDA: 22 values are off by a mean 10%, 13% and 11%, or with signs −2.5%, −8% and −2.3% (mark 20%). That passes.", "1/ε between undoped oxides or their axes, in r²SCAN+rVV10, PBEsol and the LDA: 20 changes are off by 23%, 24% and 26% of their mean size (mark 50%); the sign is right in 20, 20 and 20 of 20 (mark 80%). That passes. Scored again afterwards, with each polar cell's own permittivity: 20 changes are off by 24%, 26% and 26% of their mean size; the sign is right in 20, 19 and 20 of 20.", "1/ε with doping or alloying, in rutile, perovskites and MgO, where Al in rutile has only a sign, in r²SCAN+rVV10, PBEsol and the LDA: 7 changes are off by 132%, 122% and 136% of their mean size (mark 50%); the sign is right in 8, 5 and 7 of 10 (mark 80%). That misses. Scored again afterwards, with each polar cell's own permittivity: 7 changes are off by 62%, 72% and 63% of their mean size; the sign is right in 8, 6 and 7 of 10.", "The permittivity in a field has no check against measurements for such oxides.", "Undoped oxides' soft modes at room temperature, in r²SCAN+rVV10, PBEsol and the LDA: 11 values are off by a mean 17%, 27% and 15%, or with signs −14%, −27% and −9% (mark 15%). That misses.", "Undoped oxides' lattice constants at room temperature, in r²SCAN+rVV10, PBEsol and the LDA: 12 values are off by a mean 0.2%, 0.3% and 1.2%, or with signs −0.2%, −0.3% and −1.2% (mark 0.5%). That passes.", "Undoped oxides' optical permittivity, which for the first method is PBEsol's on its structure, in r²SCAN+rVV10, PBEsol and the LDA: 7 values are off by a mean 15%, 16% and 15%, or with signs 15%, 16% and 15% (mark 10%). That misses.", "Undoped oxides' gaps, mostly optical ones, in HSE06, the dielectric-dependent hybrid, r²SCAN+rVV10, PBEsol and the LDA: 18 values are off by a mean 8%, 6%, 29%, 42% and 40%, or with signs −2.6%, 3.0%, −29%, −42% and −40% (mark 10%); 11 changes are off by 38%, 20%, 38%, 48% and 43% of their mean size (mark 50%); the sign is right in 10, 11, 10, 9 and 10 of 11 (mark 80%). That passes.", "A ferroelectric cell's permittivity is that of one frozen domain. So a dopant or strain that makes it more polar can lower it here, and yet raise it at room temperature, by bringing the Curie point nearer. No such permittivity has a check against measurements.", "A finer k-mesh moved a soft mode's force constant by up to 0.1 eV/Å² in rutile, anatase and SrTiO₃, which is about 3% of a permittivity of 100, and 30% of one of 1,000. Equivalent axes can differ by as much. Four cases were repeated whole on finer meshes, which moved their gaps by under 1%.", "In the first 63 repeats in Quantum ESPRESSO, with other potentials, PBEsol's 1/ε differed by a median 3%. Soft crystals differed more: KTaO₃'s permittivity was about 330 here and 2,500 there, and BaO's 109 and 75.", "A doped cell is one arrangement, and not an average over them. So the arrangement, and the cell's shape, can decide the sign of a change, and of a trend with the share.", "The learned potential slightly favours polar forms. Of the first 135 cells that were searched again from another seed, two ended lower, by 1 and 4 meV per formula unit. "], "static_permittivity_along_a_b_c": {"r²SCAN+rVV10": [23.2, 26.6, 22.5], "PBEsol": [25.1, 28.1, 23.8], "LDA": [23.7, 26.3, 22.4]}, "mean_static_permittivity": {"r²SCAN+rVV10": 24.1, "PBEsol": 25.7, "LDA": 24.1}, "optical_permittivity_along_a_b_c": {"PBEsol on the r²SCAN+rVV10 structure": [4.45, 4.45, 4.52], "PBEsol": [4.45, 4.44, 4.52], "LDA": [4.47, 4.46, 4.55]}, "along b (the most polarisable axis in PBEsol)": {"static_permittivity's_numerical_range": {"r²SCAN+rVV10": [25.8, 27.5], "PBEsol": [27.3, 29.2], "LDA": [25.6, 27.3]}, "permittivity_between_fields_of_±1_MV_per_cm": {"r²SCAN+rVV10": 26.6, "PBEsol": 28.1, "LDA": 26.3}, "polarisation_gained_in_each_field_uC_per_cm2": {"r²SCAN+rVV10": [2.28, 2.25], "PBEsol": [2.41, 2.38], "LDA": [2.26, 2.23]}, "energy_stored_in_each_field_J_per_cm3": {"r²SCAN+rVV10": [1.14, 1.11], "PBEsol": [1.2, 1.18], "LDA": [1.12, 1.11]}}, "soft_mode_along_a_b_c_per_cm": {"r²SCAN+rVV10": [132, 91, 261], "PBEsol": [126, 88, 254], "LDA": [187, 91, 261]}, "its_share_of_the_ions'_permittivity": {"r²SCAN+rVV10": [0.1, 0.15, 0.25], "PBEsol": [0.11, 0.17, 0.25], "LDA": [0.15, 0.15, 0.22]}, "the_cell's_lowest_and_highest_optical_vibration_per_cm": {"PBEsol": [61, 814]}, "gap_eV": {"r²SCAN+rVV10": 4.8, "PBEsol": 4.21, "LDA": 4.19, "HSE06": 5.88, "dielectric-dependent hybrid": 6.4}, "dielectric-dependent_hybrid's_share_of_exact_exchange": 0.224, "space_group": {"r²SCAN+rVV10": "Pm, with a polar distortion", "PBEsol": "Pm, with a polar distortion", "LDA": "Pm, with a polar distortion"}, "a_b_c_A": {"r²SCAN+rVV10": [4.057, 4.04, 4.071], "PBEsol": [4.053, 4.036, 4.067], "LDA": [4.021, 4.002, 4.036]}, "angles_deg": {"r²SCAN+rVV10": [90.6, 90.0, 90.0], "PBEsol": [90.7, 90.0, 90.0], "LDA": [90.7, 90.0, 90.0]}, "volume_per_formula_unit_A3": {"r²SCAN+rVV10": 66.7, "PBEsol": 66.51, "LDA": 64.94}, "mean_polar_shift_of_Hf_along_a_b_c_A": {"r²SCAN+rVV10": [0.0, -0.023, 0.026], "PBEsol": [0.0, -0.026, 0.028], "LDA": [0.0, -0.026, 0.028]}, "polarisation_of_the_ions'_shifts_by_formal_charges_uC_per_cm2": {"r²SCAN+rVV10": 8.6, "PBEsol": 9.5, "LDA": 9.6}, "mean_angle_at_the_anions_that_join_octahedra_deg": {"r²SCAN+rVV10": 155.3, "PBEsol": 154.5, "LDA": 154.0}, "what_explains_them_in_r²SCAN+rVV10": {"by_element": {"Nd": {"mean_bond_A": 2.528, "shortest_bond_A": 2.393, "coordination": 8.0, "largest_shift_A": 0.29, "mean_PBEsol_born_charge_along_a_b_c_e": [3.66, 4.1, 3.79]}, "Sr": {"mean_bond_A": 2.657, "shortest_bond_A": 2.459, "coordination": 7.9, "largest_shift_A": 0.23, "mean_PBEsol_born_charge_along_a_b_c_e": [2.49, 2.46, 2.58]}, "Hf": {"mean_bond_A": 2.076, "shortest_bond_A": 2.016, "coordination": 6.0, "largest_shift_A": 0.08, "mean_PBEsol_born_charge_along_a_b_c_e": [5.64, 5.51, 5.71]}, "O": {"largest_shift_A": 0.55, "mean_PBEsol_born_charge_along_a_b_c_e": [-2.71, -2.69, -2.76]}}, "framework's_bonds": {"ideal": 48, "lost": 0, "new": 0}, "valence_edge": {"over_the_mean_potential_at_the_oxygen_cores_eV": 121.64, "elements'_shares": {"O": 0.94}}, "conduction_edge": {"over_the_mean_potential_at_the_oxygen_cores_eV": 126.44, "elements'_shares": {"Hf": 0.78, "Sr": 0.1, "O": 0.08}}}, "changes": {"from": "perovskite SrHfO₃, stress-free", "1000 over the mean static permittivity": {"r²SCAN+rVV10": 5.1, "PBEsol": 5.7, "LDA": 5.4, "methods_agree_on_the_sign": "yes"}, "the permittivity between fields of ±1 MV/cm along the most polarisable axis": {"r²SCAN+rVV10": -1.5, "PBEsol": -3.3, "LDA": -2.9, "methods_agree_on_the_sign": "yes"}, "the gap, in eV": {"r²SCAN+rVV10": 0.02, "PBEsol": 0.03, "LDA": 0.05, "HSE06": 0.02, "dielectric-dependent hybrid": 0.01, "methods_agree_on_the_sign": "too close to tell"}}, "r²SCAN+rVV10_structure": {"cell_A": [[8.114, 0.0, 0.0], [0.0, 8.079, -0.039], [0.0, -0.039, 8.141]], "fractional_positions": {"Nd": "0.0000 0.9719 0.0179; 0.0000 0.4797 0.0245", "Sr": "0.0000 0.9848 0.5207; 0.0000 0.4914 0.5128; 0.5000 0.0211 0.9878; 0.5000 0.4988 0.9836; 0.5000 0.5160 0.4921", "Hf": "0.2530 0.2446 0.2538; 0.2514 0.2492 0.7469; 0.2539 0.7520 0.2538; 0.2531 0.7504 0.7503; 0.7470 0.2446 0.2538; 0.7486 0.2492 0.7469; 0.7461 0.7520 0.2538; 0.7469 0.7504 0.7503", "O": "0.2690 0.2938 0.9996; 0.0000 0.2162 0.1938; 0.2692 0.9986 0.1897; 0.2003 0.2274 0.4985; 0.0000 0.3064 0.7845; 0.2019 0.0013 0.7943; 0.1946 0.7128 0.0006; 0.0000 0.8037 0.2707; 0.1976 0.4994 0.2695; 0.2698 0.7697 0.5004; 0.0000 0.7234 0.7180; 0.2900 0.5009 0.7169; 0.7310 0.2938 0.9996; 0.5000 0.2928 0.2698; 0.7308 0.9986 0.1897; 0.7997 0.2274 0.4985; 0.5000 0.2184 0.7453; 0.7981 0.0013 0.7943; 0.8054 0.7128 0.0006; 0.5000 0.7022 0.2194; 0.8024 0.4994 0.2695; 0.7302 0.7697 0.5004; 0.5000 0.7731 0.8104; 0.7100 0.5009 0.7169"}}, "run_times": ["a search with the learned potential PET-MAD (39 atoms): 154 s on 16 vCPUs (AMD EPYC).", "a search with the learned potential PET-MAD (39 atoms): 327 s on 32 vCPUs (AMD EPYC).", "PBEsol relaxation in VASP, 7 runs (39 atoms): 287 to 1,218 s each on 32 vCPUs (AMD EPYC, Intel Xeon).", "PBEsol forces on displaced atoms in VASP, 8 runs (39 atoms): 994 to 1,721 s each on 32 vCPUs (AMD EPYC, Intel Xeon).", "r²SCAN+rVV10 relaxation in VASP (39 atoms): 982 s on 32 vCPUs (AMD EPYC).", "PBEsol permittivity and Born charges by perturbation theory in VASP, 2 runs (39 atoms): 1,358 to 1,656 s each on 32 vCPUs (AMD EPYC).", "r²SCAN+rVV10 forces on displaced atoms in VASP, 5 runs (39 atoms): 1,077 to 1,490 s each on 32 vCPUs (AMD EPYC).", "r²SCAN+rVV10 relaxation under constant forces in VASP, 2 runs (39 atoms): 1,133 to 1,174 s each on 32 vCPUs (AMD EPYC).", "r²SCAN+rVV10 levels on a fine mesh in VASP (39 atoms): 826 s on 32 vCPUs (Intel Xeon).", "PBEsol relaxation under constant forces in VASP, 2 runs (39 atoms): 245 to 367 s each on 32 vCPUs (AMD EPYC, Intel Xeon).", "PBEsol levels on a fine mesh in VASP, 2 runs (39 atoms): 571 to 646 s each on 32 vCPUs (AMD EPYC).", "LDA relaxation in VASP (39 atoms): 333 s on 32 vCPUs (Intel Xeon).", "LDA forces on displaced atoms in VASP, 3 runs (39 atoms): 342 to 908 s each on 32 vCPUs (AMD EPYC, Intel Xeon).", "LDA permittivity and Born charges by perturbation theory in VASP (39 atoms): 1,489 s on 32 vCPUs (AMD EPYC).", "LDA relaxation under constant forces in VASP, 2 runs (39 atoms): 194 to 354 s each on 32 vCPUs (AMD EPYC, Intel Xeon).", "LDA levels on a fine mesh in VASP (39 atoms): 525 s on 32 vCPUs (AMD EPYC).", "HSE06 single point in VASP (39 atoms): 1,144 s on 32 vCPUs (AMD EPYC).", "dielectric-dependent hybrid single point in VASP (39 atoms): 845 s on 32 vCPUs (Intel Xeon)."]}